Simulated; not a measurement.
{"film": "amorphous SiO₂ of ordinary density, built by bond switching", "guest": "Pd", "method": "Plane-wave PAW DFT in our DFT code, at Γ, in fixed periodic cells with one added atom of the guest. Many starts were proposed by a learned potential, and r²SCAN found every structure here, with a cutoff of 330 eV, coarse grids and a held total spin. Energies are single points at those structures, with a free spin and the program's search for lower electronic states, in r²SCAN, r²SCAN+rVV10 and PBEsol at 570 eV, and in HSE06 and DD-PBE0 at 510 eV. (The cutoffs are smooth, and the program's warnings quote their upper ends, 10% higher.) Another method may prefer another site, spin or path than r²SCAN's. DD-PBE0 is PBE0 with 1/ε∞ of exact exchange, here 0.47. A full shell with a wide gap was tested for a magnetic state only in r²SCAN. There is no spin–orbit coupling, and no thermal or zero-point term. A cell's highest filled and lowest empty Kohn–Sham levels are given where they lie at the guest, shifted for its images, which can put them outside the gap.", "cells": "The film is modelled by 5 periodic cells, with no surface, which were chosen from 12 for a low energy and a wide gap. Each was built from chosen groups, with no dangling bond, by Wooten, Winer and Weaire's bond switching on our own rough springs, at a chosen 2.2 g/cm³, so its chemistry is assumed, and a deposited film has more defects. The learned potential PET-MAD-S 1.6 then relaxed each, with or without a brief anneal, and kept whichever of 50 or more local disturbances lowered it, and r²SCAN+rVV10 relaxed it to zero stress. This record uses 2 of them.", "check_against_measurements": "We found no measured energy of solution or charge level to check these against. Ten ions' bonds in silica, two silicate glasses and As₂Se₃ were a mean of 3.7% from those in X-ray absorption, and mostly too long, which missed our mark of 3%. The measured ions have compensating charges nearby, which these lack, and six are in a glass of another composition.", "known_errors": "Cells scatter by a median 0.14 eV, and in 10 trials another seed's first search moved the stablest energy by a mean of 0.15 eV (each about 6% of a typical one), and at worst by 0.65 eV. In cells four times as large, 9 energies at charge +1 moved by a mean of 0.02 eV (about 1%), 16 at +2 by 0.10 eV (2%), and 10 at higher charges by 0.25 eV (5%), and at worst by 0.53 eV. About a tenth of charged sites have a potential that is centred away from the guest, and can be further off. VASP's r²SCAN, at the same structures, differed from 21 energies of solution by a mean of 0.04 eV (1.5%). A search twice as hard found a site over 0.1 eV lower for 16 of 81 charges, and ended that much higher for 3. Real films have rarer and deeper sites, and other defects, than a few small cells do, and their density may differ.", "film_alone": {"atoms_in_a_cell": {"Si": 36, "O": 72}, "density_g_per_cm3": 2.27, "r²SCAN_permittivity_at_Γ_as_a_median_of_three_cells": {"static": 3.81, "optical": 2.13}, "gap_at_Γ_eV": {"r²SCAN": 6.45, "r²SCAN+rVV10": 6.32, "PBEsol": 5.72, "HSE06": 7.55, "DD-PBE0": 10.63}}, "definitions": "An energy of solution is that of moving one atom from its own crystal (fcc Pd, relaxed in each semilocal method on a dense mesh), or from the vacuum, to the lowest site found in a cell. Any electrons go to or from the middle of that method's gap. A real contact sets another Fermi level, and each eV higher adds the charge × 1 eV, so a negative energy needn't mean that the metal dissolves. A charge is the whole cell's, and needn't be the guest's oxidation state. Its images are corrected by Kumagai and Oba's scheme. Charges from −1 to +2 were tried. A learned potential relaxed over 100 starts in a cell, in its voids and its bonds, and at each charge r²SCAN relaxed the lowest few and some others. The guest replaces no atom, so a slow reaction with the film could end lower. A charge has values only if r²SCAN leaves no loose electron, hole or spin in the film in at least half of the cells, though the film's own bonds may take up or give a pair of electrons. A level under 0 or over the gap lies in a band. Two of the film's atoms count as bonded up to 0.33 Å over their covalent radii's sum, unless both are Si, Ge, B or P and they share two or more N, O or C neighbours. A bond is listed as broken or made only if their distance also changes by over 0.5 Å, and a metal's contacts with metals, Si or Ge aren't listed.", "stablest_charge_at_mid-gap": {"r²SCAN": "0", "r²SCAN+rVV10": "0", "PBEsol": "0", "HSE06": "+1", "DD-PBE0": "+1"}, "its_mean_energy_of_solution_eV": {"from_its_crystal": {"r²SCAN": 2.72, "r²SCAN+rVV10": 2.75, "PBEsol": 2.86}, "from_the_free_atom": {"r²SCAN": -1.37, "r²SCAN+rVV10": -1.69, "PBEsol": -1.58, "HSE06": -0.81, "DD-PBE0": -1.33}}, "references'_moments_μB": {"an_atom_of_its_crystal": {"r²SCAN": 0.4, "r²SCAN+rVV10": 0.4, "PBEsol": 0.2}}, "mean_charge_levels_over_the_valence_edge_eV": {"r²SCAN": {"+2/+1": 0.13, "+1/0": 3.03, "0/−1": 5.07}, "r²SCAN+rVV10": {"+2/+1": 0.15, "+1/0": 3.05, "0/−1": 5.03}, "PBEsol": {"+2/+1": 0.17, "+1/0": 2.26, "0/−1": 4.76}, "HSE06": {"+2/+1": 0.75, "+1/0": 4.0, "0/−1": 6.03}, "DD-PBE0": {"+2/+1": 2.38, "+1/0": 6.37, "0/−1": 8.01}}, "methods_agree_on": {"the_stablest_charge": false, "the_sign_from_its_crystal": true, "the_sign_from_the_free_atom": true}, "by_charge": {"−1": {"mean_from_its_crystal_eV": {"r²SCAN": 4.57, "r²SCAN+rVV10": 4.62, "PBEsol": 4.76}, "mean_from_the_free_atom_eV": {"r²SCAN": 0.47, "r²SCAN+rVV10": 0.18, "PBEsol": 0.32, "HSE06": 1.67, "DD-PBE0": 2.42}, "r²SCAN_lowest_sites": {"cell 1": {"from_its_crystal_eV": 4.55, "charge_correction_in_that_eV": 0.33, "film's_bonds_changed": {"broken": {"Si–O": 1}, "made": {"Si–O": 1}}, "neighbours_Å": "Si 2.22, O 2.38", "guest's_Bader_charge_e": -0.44, "cell's_moment_μB": 1.0, "guest's_Hirshfeld_moment_μB": 0.63, "highest_filled_level": {"over_the_film's_valence_edge_eV": 3.93, "share_on_the_guest": 0.63}, "lowest_empty_level": {"over_the_film's_valence_edge_eV": 5.06, "share_on_the_guest": 0.64}, "atoms_within_3.6_Å_of_the_guest_xyz": "Si 0.07 2.18 -0.42; O -0.17 -1.79 -1.56; O -1.27 2.70 -1.20; O 0.28 3.07 0.97; O 1.36 2.61 -1.32; O -2.73 -1.73 -0.75; Si -1.73 -2.14 -1.94; O 2.37 -2.17 -1.04; Si 1.12 -2.76 -1.86; O 0.11 1.62 3.15"}, "cell 2": {"from_its_crystal_eV": 4.59, "charge_correction_in_that_eV": 0.44, "film's_bonds_changed": {"broken": {"Si–O": 1}}, "neighbours_Å": "O 2.09, Si 2.21", "guest's_Bader_charge_e": -0.31, "cell's_moment_μB": 1.0, "guest's_Hirshfeld_moment_μB": 0.6, "highest_filled_level": {"over_the_film's_valence_edge_eV": 4.9, "share_on_the_guest": 0.52}, "lowest_empty_level": {"over_the_film's_valence_edge_eV": 6.19, "share_on_the_guest": 0.57}, "atoms_within_3.6_Å_of_the_guest_xyz": "O 0.70 -0.95 1.73; Si -1.37 -1.30 -1.14; O 2.23 1.18 0.93; O 0.40 2.77 -0.15; Si 1.94 -1.87 1.45; O -2.94 -1.24 -0.61; O 1.91 -2.64 0.02; O -1.42 -1.01 -2.78; Si 1.97 2.62 0.27; O -0.21 1.38 -3.04; O -1.19 -2.95 -1.23; O -2.42 -1.45 2.04"}}}, "0": {"mean_from_its_crystal_eV": {"r²SCAN": 2.72, "r²SCAN+rVV10": 2.75, "PBEsol": 2.86}, "mean_from_the_free_atom_eV": {"r²SCAN": -1.37, "r²SCAN+rVV10": -1.69, "PBEsol": -1.58, "HSE06": -0.58, "DD-PBE0": -0.28}, "r²SCAN_lowest_sites": {"cell 1": {"from_its_crystal_eV": 2.8, "film's_bonds_changed": "none", "neighbours_Å": "O 2.09, O 2.23, Si 2.36", "guest's_Bader_charge_e": 0.02, "cell's_moment_μB": 0, "highest_filled_level": {"over_the_film's_valence_edge_eV": 3.0, "share_on_the_guest": 0.87}, "lowest_empty_level": {"over_the_film's_valence_edge_eV": 5.99, "share_on_the_guest": 0.31}, "atoms_within_3.6_Å_of_the_guest_xyz": "O 0.38 2.04 -0.18; O -0.31 -2.10 0.67; Si -0.43 1.89 1.35; O -0.58 0.83 2.62; Si 1.00 -2.94 0.08; O -1.93 2.47 1.03; O 2.39 -2.27 0.56; O 0.81 -2.89 -1.51; Si -1.24 -2.56 1.96; Si 0.60 3.18 -1.32"}, "cell 2": {"from_its_crystal_eV": 2.64, "film's_bonds_changed": {"broken": {"Si–O": 1}}, "neighbours_Å": "O 1.96, O 2.08, Si 2.20", "guest's_Bader_charge_e": -0.07, "cell's_moment_μB": 0, "highest_filled_level": {"over_the_film's_valence_edge_eV": 2.33, "share_on_the_guest": 0.66}, "lowest_empty_level": {"over_the_film's_valence_edge_eV": 5.72, "share_on_the_guest": 0.41}, "atoms_within_3.6_Å_of_the_guest_xyz": "O -1.20 -1.48 -0.47; O 1.51 1.37 0.41; Si 1.42 -1.60 0.51; O -0.29 2.86 -0.76; O 2.85 -0.83 0.74; Si 1.28 2.81 -0.35; Si -2.17 -1.46 -1.72; O 1.52 -2.67 -0.68; Si 2.87 0.75 1.11; O 1.09 -2.49 1.82; O -1.72 -0.49 -2.93; O -1.56 2.80 1.50"}}}, "+1": {"mean_from_its_crystal_eV": {"r²SCAN": 2.92, "r²SCAN+rVV10": 2.86, "PBEsol": 3.46}, "mean_from_the_free_atom_eV": {"r²SCAN": -1.18, "r²SCAN+rVV10": -1.58, "PBEsol": -0.99, "HSE06": -0.81, "DD-PBE0": -1.33}, "r²SCAN_lowest_sites": {"cell 1": {"from_its_crystal_eV": 2.95, "charge_correction_in_that_eV": 0.38, "film's_bonds_changed": "none", "neighbours_Å": "O 2.20, O 2.22, O 2.49, O 2.50", "guest's_Bader_charge_e": 0.69, "cell's_moment_μB": 1.0, "guest's_Hirshfeld_moment_μB": 0.84, "highest_filled_level": {"over_the_film's_valence_edge_eV": 1.01, "share_on_the_guest": 0.92}, "lowest_empty_level": {"over_the_film's_valence_edge_eV": 2.56, "share_on_the_guest": 0.81}, "atoms_within_3.6_Å_of_the_guest_xyz": "O 0.00 1.82 1.23; O 1.00 -1.61 -1.16; O 2.28 -0.55 0.82; O -2.10 -0.06 -1.35; Si 2.52 -1.24 -0.65; O -0.84 2.17 -1.82; Si 1.20 2.92 0.91; O 2.51 2.05 0.61; Si -1.31 2.19 2.14; O -1.24 -2.92 1.03; Si -2.06 1.25 -2.34; Si 0.22 -2.84 -1.97; Si 3.12 0.76 1.37; Si -2.61 -1.57 -1.73; O -2.66 1.85 1.34; O -1.31 -2.39 -2.23; O 3.13 -0.12 -1.62"}, "cell 2": {"from_its_crystal_eV": 2.88, "charge_correction_in_that_eV": 0.39, "film's_bonds_changed": "none", "neighbours_Å": "O 2.31, O 2.32, O 2.39, O 2.59", "guest's_Bader_charge_e": 0.7, "cell's_moment_μB": 1.0, "guest's_Hirshfeld_moment_μB": 0.85, "highest_filled_level": {"over_the_film's_valence_edge_eV": 0.94, "share_on_the_guest": 0.91}, "lowest_empty_level": {"over_the_film's_valence_edge_eV": 2.44, "share_on_the_guest": 0.83}, "atoms_within_3.6_Å_of_the_guest_xyz": "O 0.70 -1.03 -1.95; O -0.96 0.97 1.88; O -0.48 -2.26 0.62; O -0.53 2.54 -0.11; O 2.41 1.24 -1.28; Si -1.50 2.40 1.20; O -1.91 -1.10 -2.16; O -2.85 -1.24 0.31; Si 2.11 -1.83 -1.50; O 1.90 -2.55 -0.08; Si -1.96 -2.16 1.29; Si -0.57 -1.36 -3.01; Si 0.60 -3.43 0.29; O -1.86 -1.38 2.68; Si -1.57 0.12 3.18"}}}, "+2": {"mean_from_its_crystal_eV": {"r²SCAN": 6.01, "r²SCAN+rVV10": 5.87, "PBEsol": 6.14}, "mean_from_the_free_atom_eV": {"r²SCAN": 1.92, "r²SCAN+rVV10": 1.43, "PBEsol": 1.7, "HSE06": 2.23, "DD-PBE0": 1.6}, "r²SCAN_lowest_sites": {"cell 1": {"from_its_crystal_eV": 5.91, "charge_correction_in_that_eV": 1.59, "film's_bonds_changed": "none", "neighbours_Å": "O 2.01, O 2.07, O 2.07, O 2.10", "guest's_Bader_charge_e": 1.0, "cell's_moment_μB": 0, "lowest_empty_level": {"over_the_film's_valence_edge_eV": 0.14, "share_on_the_guest": 0.6}, "atoms_within_3.6_Å_of_the_guest_xyz": "O -0.18 -1.85 -0.76; O -1.81 -0.26 0.97; O 0.31 1.88 0.80; O 0.98 -0.01 -1.85; Si 0.43 -1.54 -2.27; Si -2.76 0.84 0.10; O -2.51 0.70 -1.48; Si 0.17 -3.08 0.35; O -0.82 -2.61 1.53; Si -2.26 -1.86 1.35; Si 0.91 1.36 -2.83; Si 1.73 2.22 1.67; O -2.28 2.31 0.52; O -0.49 2.11 -2.49; Si -0.92 3.06 0.94; O 1.73 -2.86 0.62"}, "cell 2": {"from_its_crystal_eV": 6.12, "charge_correction_in_that_eV": 1.58, "film's_bonds_changed": "none", "neighbours_Å": "O 2.23, O 2.23, O 2.23, O 2.26, O 2.35", "guest's_Bader_charge_e": 1.16, "cell's_moment_μB": 2.0, "guest's_Hirshfeld_moment_μB": 1.44, "lowest_empty_level": {"over_the_film's_valence_edge_eV": -0.64, "share_on_the_guest": 0.73}, "atoms_within_3.6_Å_of_the_guest_xyz": "O -0.30 0.05 2.20; O 1.29 1.81 0.12; O 1.74 -1.22 -0.68; O -2.03 0.76 0.65; O -0.63 -2.03 -1.00; Si 0.86 -2.65 -0.59; O -1.00 2.74 -0.75; Si -1.94 0.41 2.27; Si 0.24 3.08 0.21; O 1.88 0.83 -2.39; Si 2.79 -0.16 -1.48; Si -2.42 2.11 -0.25; O 0.66 -3.07 0.95; O -0.23 2.95 1.73; Si 0.64 -0.66 3.40; Si 2.92 1.99 0.47"}}}}, "run_times": ["the guest's starting places, by geometry alone, 2 runs: 8 to 13 s each on 4 vCPUs (AMD EPYC 9755).", "relaxations with a learned potential, and not DFT, 16 runs (109 atoms): 4 to 31 s each on one shared H100.", "relaxations at each charge, in r²SCAN at the searches' cutoff, in our DFT code, 2 runs (109 atoms): 121 to 126 s each on one H100.", "single points in r²SCAN, then r²SCAN+rVV10, then PBEsol, with the search for lower states, in our DFT code, 10 runs (108 to 109 atoms): 51 to 250 s each on 8 vCPUs (AMD EPYC, AMD EPYC 9755).", "single points in HSE06, then DD-PBE0, with the search for lower states, in our DFT code, 2 runs (108 atoms): 14 to 21 s each on one H200.", "single points in HSE06, then DD-PBE0, with the search for lower states, in our DFT code, 8 runs (109 atoms): 25 to 45 s each on one H100.", "relaxations of the film with the guest taken out, in r²SCAN at the searches' cutoff, in our DFT code, 2 runs (108 atoms): 225 to 271 s each on 4 vCPUs (AMD EPYC 9755).", "relaxations at each charge, in r²SCAN at the searches' cutoff, in our DFT code (109 atoms): 716 s on 4 vCPUs (AMD EPYC 9755).", "the free atom in r²SCAN, in our DFT code (1 atoms): 465 s on 8 vCPUs (AMD EPYC).", "the free atom in r²SCAN+rVV10, in our DFT code (1 atoms): 400 s on 8 vCPUs (AMD EPYC).", "the free atom in PBEsol, in our DFT code (1 atoms): 123 s on 8 vCPUs (AMD EPYC).", "the free atom in HSE06, in our DFT code (1 atoms): 120 s on 8 vCPUs (AMD EPYC).", "the free atom in DD-PBE0, in our DFT code (1 atoms): 153 s on 8 vCPUs (AMD EPYC 9755).", "the guest's own crystal, relaxed in r²SCAN, in our DFT code (1 atoms): 10 s on 8 vCPUs (AMD EPYC).", "the guest's own crystal, relaxed in r²SCAN+rVV10, in our DFT code (1 atoms): 13 s on 8 vCPUs (AMD EPYC).", "the guest's own crystal, relaxed in PBEsol, in our DFT code (1 atoms): 11 s on 8 vCPUs (AMD EPYC)."]}